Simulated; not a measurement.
{"formula": "Y2CuGe3", "space_group": "Pmm2", "property": "electric field gradients and quadrupole couplings", "method": {"name": "r²SCAN", "program": "dft", "known_error": "In our tests on 74 crystals, 83 quadrupole couplings of various elements lay typically 10% from the measured ones, and within 25% four times in five, though small ones can be far off."}, "notes": ["The gradients are for atoms at rest. Vzz is the tensor's principal value of largest size. A coupling is the size of eQVzz/h, for the isotope's tabulated quadrupole moment Q (Stone, IAEA, INDC(NDS)-0833, 2021). A site's number counts its element's sites in the structure's order."], "caution": "Some of these results are doubtful; see the notes after them.", "structure": {"cell": {"a": 4.065, "b": 4.197, "c": 7.027}, "sites": [["Y", "1a", 0, 0, 0], ["Y", "1b", 0, 0.5, 0.4946], ["Cu", "1c", 0.5, 0, 0.6736], ["Ge", "1c", 0.5, 0, 0.3446], ["Ge", "1d", 0.5, 0.5, 0.1612], ["Ge", "1d", 0.5, 0.5, 0.814]], "relaxed_in": "r²SCAN", "starting_structure": "a calculated one from the Alexandria database"}, "values": {"sites": {"Y1": {"Vzz_1e21_V_per_m2": -2.61, "asymmetry": 0.71}, "Y2": {"Vzz_1e21_V_per_m2": 0.63, "asymmetry": 0.42}, "Cu": {"Vzz_1e21_V_per_m2": 0.86, "asymmetry": 0.27, "Vzz_axis": "along c (towards a neighbouring Ge)", "isotope": "63Cu", "quadrupole_coupling_size_MHz": 4.58, "highest_NQR_line_MHz": 2.32}, "Ge1": {"Vzz_1e21_V_per_m2": 10.8, "asymmetry": 0.23, "isotope": "73Ge", "quadrupole_coupling_size_MHz": 51.1, "highest_NQR_line_MHz": 8.48}, "Ge2": {"Vzz_1e21_V_per_m2": 6.5, "asymmetry": 0.99, "isotope": "73Ge", "quadrupole_coupling_size_MHz": 30.8, "highest_NQR_line_MHz": 4.7}, "Ge3": {"Vzz_1e21_V_per_m2": 10.0, "asymmetry": 0.54, "isotope": "73Ge", "quadrupole_coupling_size_MHz": 47.5, "highest_NQR_line_MHz": 7.73}}}, "ground_state": {"method": "r²SCAN", "program": "dft", "energy_above_hull_meV_per_atom": 48, "magnetic_order": "none"}, "notes_on_the_results": {"notes": ["At Cu, a coarser mesh of k-points changes the gradient by 5%.", "By Löwdin's projections, Cu's d orbitals hold 9.69 electrons, and dxy + dx²−y² − (dxz + dyz)/2 − dz² is +0.03, with z along the axis of Vzz. These counts move charge from anions to cations, so they compare only between sites with like neighbours, and to about 0.03 electron. A positive imbalance makes Vzz more positive, but uneven p orbitals, which aren't counted, often outweigh it.", "At Y1, Y2, Ge1, Ge2 and Ge3, a coarser mesh of k-points may change the gradient by up to a quarter, or by 0.04 × 10²¹ V/m² where it is small.", "Where the asymmetry is near 1, Vzz's sign and axis say little.", "The remaining notes are on the crystal's structure and ground state.", "Another structure of this formula, one from Alexandria in space group Fmmm, lies 31 meV per atom below the crystal."]}, "run_times": {"this_property": ["r²SCAN single point with electric field gradients (6 atoms, 3,120 k-points): 49 s on 16 vCPUs (Intel Xeon).", "r²SCAN single point with electric field gradients (6 atoms, 1,584 k-points): 1.7 min on 4 vCPUs (Intel Xeon).", "r²SCAN single point (6 atoms, 720 k-points): 72 s on 4 vCPUs (Intel Xeon).", "Together these used 25 vCPU-minutes."]}}